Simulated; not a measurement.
{"formula": "AlAs", "space_group": "F-43m", "property": "the optical frequencies, with the atoms that move in each", "method": {"name": "lattice dynamics at Γ, starting from the crystal as relaxed in r²SCAN-L", "program": "VASP 6.6.1", "run_in": "r²SCAN-L", "as_run": ["VASP calculated the vibrations at Γ from displacements in r²SCAN-L, for the relaxed crystal."], "in_general": "The harmonic frequencies at the zone centre of the primitive cell are calculated in the ground state's own method and magnetic order, for a metal or an insulator. They leave out the longitudinal shift, anharmonicity and the rest of the zone, so they can't show that a crystal is stable. Against 15 or more crystals' measurements, r²SCAN's and HSE06's highest frequency was typically 2 or 3% off, more if soft. Our DFT code gives the force constants, or VASP the forces on displaced atoms, from which our own scripts take them. The scripts impose the crystal's symmetry and the acoustic sum rule, and find the modes."}, "notes": ["VASP calculated the vibrations at Γ from displacements in r²SCAN-L, for the relaxed crystal."], "values": {"lowest_optical_vibration_at_Γ_in_cm⁻¹": 354, "highest_vibration_at_Γ_without_the_longitudinal_shift_in_cm⁻¹": 354}, "structure": {"cell": {"a": 5.68}, "sites": [["Al", "4a", 0, 0, 0], ["As", "4c", 0.25, 0.25, 0.25]], "relaxed_in": "r²SCAN-L", "starting_structure": "a measured one from the Crystallography Open Database"}, "notes_on_the_results": {"notes": ["Optical vibrations at Γ in cm⁻¹: 354 (×3). Its kinetic energy is 74% Al and 26% As. In a polar crystal these are the transverse frequencies.", "Each element's frequency in cm⁻¹, if one of its atoms moved in every primitive cell, all in step, with the other atoms held, as a root mean square over sites and directions: Al 304 and As 182. The root mean square of all the frequencies at Γ, with the three acoustic ones as zero, is 251 cm⁻¹."]}, "run_times": {"this_calculation": ["VASP, r²SCAN-L forces in one displaced cell for Γ phonons, 4 runs (2 atoms, 7×7×7 k-mesh): 74 s to 4.0 min each on 16 vCPUs (AMD EPYC), summing to 9.8 min."]}}